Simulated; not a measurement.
{"formula": "ZnScInSe3", "space_group": "Cmcm", "property": "refractive index and optical absorption", "method": {"name": "r²SCAN+rVV10 by independent particles, moved to HSE06's gap, without excitons, local fields, phonons or spin–orbit coupling", "program": "dft", "known_error": "In our tests on 54 crystals with direct gaps over 1.2 eV, it missed the refractive index measured below the gap by 3% on average, while Abbe numbers were about a quarter too high, and absorption near the edge was often only half the measured."}, "notes": ["The onsets share the error of HSE06's gap. In our tests on 150 semiconductors to which it gave 1 to 4 eV, HSE06 missed the measured gap by 0.3 eV on average, and was up to about 1 eV too narrow in ionic ones.", "Coordinates of k are in the reciprocal axes of the conventional cell.", "The remaining notes are on the crystal's structure and ground state.", "The gap in r²SCAN+rVV10 is typically 20 to 30% too narrow, by our tests."], "caution": "Some of these results are doubtful; see the notes after them.", "values": {"refractive_index_at_long_wavelengths": 2.96, "electronic_permittivity": 8.78, "refractive_index_at_589_nm": 3.43, "refractive_index_at_589_nm_by_polarisation": {"along a": 3.37, "along b": 3.48, "along c": 3.44}, "birefringence_at_long_wavelengths": 0.016, "birefringence_at_589_nm": 0.107, "abbe_number": null, "onset_of_direct_absorption_at_1_per_μm_eV": 2.14, "onset_above_band_gap_eV": 0.39, "onset_of_direct_absorption_at_10_per_μm_eV": 2.68, "direct_absorption_at_589_nm_per_μm": 0.83, "efficiency_of_an_ideal_solar_cell_0.5_μm_thick_by_direct_absorption_percent": 16.8}, "structure": {"cell": {"a": 3.919, "b": 14.25, "c": 10.356}, "sites": [["Zn", "4c", 0, 0.4607, 0.25], ["Sc", "4a", 0, 0, 0], ["In", "4c", 0, 0.7494, 0.25], ["Se", "4c", 0, 0.0669, 0.25], ["Se", "8f", 0, 0.3718, 0.0517]], "relaxed_in": "r²SCAN+rVV10", "starting_structure": "a calculated one from the Open Quantum Materials Database"}, "ground_state": {"method": "r²SCAN+rVV10", "program": "dft", "energy_above_hull_meV_per_atom": 64, "magnetic_order": "none"}, "notes_on_the_results": {"notes": ["Every transition is moved up by 0.49 eV, which makes the least direct gap 1.90 eV, as in HSE06. The band gap in HSE06 is 1.75 eV, and without phonons nothing is absorbed between the two.", "The transition across r²SCAN+rVV10's least direct gap, at the zone-boundary point k = (0, 1, 0), is weak: its Kane energy 2|p|²/m is 0.05 eV, as a mean over polarisations (0.00 along a, 0.16 along b and 0.00 along c). The first transition at that point whose mean Kane energy is 1 eV or more lies 0.75 eV higher.", "Some polarisation reaches 1 per μm at 2.05 eV, and at 2.53 eV all of them do, a spread of 0.48 eV. By axis, it is first reached at 2.53 eV along a, 2.05 eV along b and 2.10 eV along c.", "Up to 9 eV, the mean ε₂, smoothed, has peaks of 14 at 3.6 eV and 14 at 4.1 eV.", "Light of 589 nm lies above the direct gap, so the index there is the real part of a complex one, which we haven't tested and which can change fast with the wavelength. The mean index rises by 0.4906 from 656 to 486 nm, for an Abbe number of 5.0, which doesn't count, since the crystal absorbs at or near those wavelengths.", "Sunlight (AM1.5G) offers 21.0 mA/cm² above the band gap of 1.75 eV, of which a film 500 nm thick on a mirror, with no reflection at its front, absorbs 12.7 by direct transitions. With only the radiative loss of a perfect absorber with that gap, a film's efficiency would be 16.8%."]}, "run_times": {"this_property": ["HSE06 single point with band energies (12 atoms, 81 k-points, bands at 6 k-points): 66 s on 16 vCPUs (AMD EPYC).", "r²SCAN+rVV10 single point with independent-particle optics, 2 runs (12 atoms, 81 k-points): 34 s (1 k-point for the optics, 29 empty bands) and 9.7 min (64 empty bands) on 4 vCPUs (AMD EPYC).", "Together these used 59 vCPU-minutes."]}}